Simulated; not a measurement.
{"formula": "Ti2MnIr", "space_group": "P4/mmm", "property": "electric field gradients and quadrupole couplings", "method": {"name": "r²SCAN", "program": "dft", "known_error": "These runs use's own PAW data, which differ from the ground state's."}, "notes": ["The gradients are for atoms at rest. Vzz is the tensor's principal value of largest size. A coupling is the size of eQVzz/h, for the isotope's tabulated quadrupole moment Q (Stone, IAEA, INDC(NDS)-0833, 2021).", "Spin–orbit coupling is left out, which can move the gradients at and beside Ir. In our tests it moved some heavy elements' by next to nothing, and Bi's in Bi₂Se₃ by over half."], "caution": "Some of these results are doubtful; see the notes after them.", "structure": {"cell": {"a": 3.015, "c": 6.091}, "sites": [["Ti", "2g", 0, 0, 0.2338], ["Mn", "1c", 0.5, 0.5, 0], ["Ir", "1d", 0.5, 0.5, 0.5]], "relaxed_in": "r²SCAN", "starting_structure": "a calculated one from the Open Quantum Materials Database"}, "values": {"sites": {"Ti": {"Vzz_1e21_V_per_m2": 0.07, "asymmetry": 0.0, "isotope": "49Ti", "quadrupole_coupling_size_MHz": 0.401, "highest_NQR_line_MHz": 0.086}, "Mn": {"Vzz_1e21_V_per_m2": 3.06, "asymmetry": 0.0, "isotope": "55Mn", "quadrupole_coupling_size_MHz": 24.4, "highest_NQR_line_MHz": 7.33}, "Ir": {"Vzz_1e21_V_per_m2": -11.8, "asymmetry": 0.0, "Vzz_axis": "along c", "isotope": "191Ir", "quadrupole_coupling_size_MHz": 233, "highest_NQR_line_MHz": 117}}}, "ground_state": {"method": "r²SCAN", "program": "dft", "energy_above_hull_meV_per_atom": 15, "magnetic_order": "none"}, "notes_on_the_results": {"notes": ["By Löwdin's projections in the DFT code, Ir's d orbitals hold 8.00 electrons, and dxy + dx²−y² − (dxz + dyz)/2 − dz² is +0.02, with z along the axis of Vzz. These counts move charge from anions to cations, so they compare only between sites with like neighbours, and to about 0.03 electron. A positive imbalance makes Vzz more positive, but uneven p orbitals, which aren't counted, often outweigh it.", "The gradient at Ir is less sure than the known error says.", "At Ti and Mn, a coarser mesh of k-points may change the gradient by up to a quarter, or by 0.04 × 10²¹ V/m² where it is small.", "The remaining notes are on the crystal's structure and ground state.", "The crystal lies 15 meV per atom above another structure of this formula, one from the Materials Project in space group Fm-3m."]}, "run_times": {"this_property": ["r²SCAN single point with electric field gradients (4 atoms, 17,576 k-points): 45 s on 4 vCPUs (Intel Xeon).", "r²SCAN single point with electric field gradients on a coarser k-mesh as a check (4 atoms, 7,056 k-points): 54 s on 4 vCPUs (Intel Xeon).", "r²SCAN single point (4 atoms, 3,872 k-points): 26 s on 4 vCPUs (AMD EPYC).", "Together these used 8.3 vCPU-minutes."]}}